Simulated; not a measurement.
{"formula": "SrSb2Te4", "space_group": "Cmcm", "property": "effective masses", "method": {"name": "r²SCAN+rVV10 without spin–orbit coupling or phonons, as the bare bands' conductivity masses, averaged over each edge's carriers at 300 K", "program": "The DFT code and BoltzTraP2 26.3.1", "known_error": "In our tests on two lead chalcogenides, of whose gaps spin–orbit coupling takes much, masses without it were about four times the measured ones or more."}, "notes": ["A carrier's mass is the harmonic mean over directions.", "The distance to the next band is the least at one k-point, among the states within 0.1 eV of the edge.", "Coordinates of k are in the reciprocal axes of the conventional cell.", "The remaining notes are on the crystal's structure and ground state.", "Without spin–orbit coupling, a narrow gap in r²SCAN+rVV10 of a compound of Sb, Te, Hg or Tl can be too wide as well as too narrow.", "With spin–orbit coupling a gap in r²SCAN+rVV10 is usually too narrow, so it needn't be nearer the real one than the gap without."], "caution": "Some of these results are doubtful; see the notes after them.", "values": {"electron_mass_mₑ": 0.17, "electron_masses_by_direction_mₑ": {"along a": 0.11, "along b": 0.2, "along c": 0.32}, "electron_density_of_states_mass_mₑ": 0.27, "effective_density_of_conduction_states_at_300_K_per_cm3": 3.4e+18, "conduction_bottom_at": "zone-boundary point k = (0, 1, 0)", "distance_to_the_next_conduction_band_eV": 0.0, "hole_mass_mₑ": 0.31, "hole_masses_by_direction_mₑ": {"along a": 0.24, "along b": 0.35, "along c": 0.39}, "hole_density_of_states_mass_mₑ": 0.62, "effective_density_of_valence_states_at_300_K_per_cm3": 1.2e+19, "valence_top_at": "zone-boundary point k = (0, 1, 0)", "distance_to_the_next_valence_band_eV": 0.12}, "structure": {"cell": {"a": 4.39, "b": 14.33, "c": 15.15}, "sites": [["Sr", "4c", 0, 0.1103, 0.25], ["Sb", "8f", 0, 0.3655, 0.0685], ["Te", "4a", 0, 0, 0], ["Te", "4c", 0, 0.4453, 0.25], ["Te", "8f", 0, 0.2728, 0.615]], "relaxed_in": "r²SCAN+rVV10", "starting_structure": "a calculated one from the Alexandria database"}, "ground_state": {"method": "r²SCAN+rVV10", "program": "dft", "energy_above_hull_meV_per_atom": 84, "magnetic_order": "none"}, "notes_on_the_results": {"notes": ["Spin–orbit coupling, which is left out, takes much of HSE06's gap, so the real masses may be far from these, and even several times lighter.", "Spin–orbit coupling may invert these bands, which would make these masses false."]}, "run_times": {"this_property": ["r²SCAN+rVV10 single point with band energies, 6 runs (14 atoms, 48 k-points): from 15 s (bands at 40 k-points) to 36 s (bands at 320 k-points) on 16 vCPUs (AMD EPYC), summing to 2.6 min.", "BoltzTraP2, band interpolation and Boltzmann transport (14 atoms, 7 bands, 748 irreducible k-points): 32 s on 4 vCPUs (AMD EPYC).", "Together these used 43 vCPU-minutes."]}}